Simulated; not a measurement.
{"formula": "La3Ni2O7", "space_group": "Cmcm", "property": "relaxed structure and formation energy", "method": {"name": "r²SCAN+U (U = 2.4 eV on Ni)", "program": "dft", "known_error": "On oxides and halides with a U in our tests, it missed measured formation enthalpies by 0.03 eV per atom and volumes by 1% on average. Its competing phases and elements may have used any of our builds. Put on one zero, their energies agreed within 0.13 meV per atom in nine of ten, but about one magnetic run in fifty ended in another state."}, "notes": ["The hull is built from a list of measured and predicted phases of these elements, in the same method. Most of those were relaxed by a learned potential and then loosely by DFT, which in a few left the potential's cell as it was.", "The energies of the metals with a U, and of O₂, F₂ and Cl₂, each have a shift that is fitted to measured formation enthalpies.", "The states at the Fermi level are averaged over about 0.1 eV.", "A label such as La1 counts that element's sites, in the structure's order.", "The formation energy is relative to double hcp La, Ni's fitted energy and O₂'s fitted energy.", "Our list of phases has no other structure of this formula, so none was compared.", "r²SCAN+U can choose the wrong magnetic order, or give one to a crystal that really has none."], "caution": "Some of these results are doubtful; see the notes after them.", "values": {"formation_energy_eV_per_atom": -2.808, "energy_above_hull_meV_per_atom": 5, "band_gap_eV": 0.0, "states_at_fermi_level_per_eV_per_atom": 0.12, "unenhanced_sommerfeld_coefficient_mJ_per_K2_per_mol_of_atoms": 0.28, "density_g_per_cm3": 7.06, "volume_Å3_per_atom": 12.67, "magnetic_order": "ferromagnetic", "kind_of_order_is_decided_in_this_method": false, "net_moment_μB_per_formula_unit": 3.0, "dimensions_of_bonding": 3, "is_polar": false, "nearest_neighbours_Å": {"Ni–O": 1.94, "La–O": 2.38}, "neighbours": {"La1": "11 O at 2.40 to 2.93 Å [1 more O at 3.13 Å]", "La2": "9 O (8 at 2.38 to 2.77 and 1 at 3.12 Å)", "Ni": "6 O at 1.94 to 2.17 Å [NiO₆ octahedron, uneven bonds]", "O1": "2 Ni at 2.00 Å (160° apart) and 3 La (1 at 2.40 and 2 at 2.74 Å)", "O2": "2 Ni at 1.96 Å (168° apart) and 4 La (2 at 2.62 and 2 at 2.66 Å)", "O3": "2 Ni at 1.94 Å (167° apart) and 4 La (2 at 2.45 and 2 at 2.93 Å)", "O4": "1 Ni at 2.17 Å and 5 La (4 at 2.38 to 2.77 and 1 at 3.12 Å)"}, "shortest_distances_of_other_pairs_Å": {"La–Ni": 3.19, "La–La": 3.64, "Ni–Ni": 3.86}, "lowest_mixture_of_other_formulas": [{"formula": "La4Ni3O10", "space_group": "Cmce", "share_of_atoms": 0.708, "formation_energy_eV_per_atom": -2.717, "structure_is_from": "the Materials Project"}, {"formula": "La2O3", "space_group": "P-3m1", "share_of_atoms": 0.208, "formation_energy_eV_per_atom": -3.771, "structure_is_from": "the Materials Project"}, {"formula": "NiO", "space_group": "Fm-3m", "share_of_atoms": 0.083, "formation_energy_eV_per_atom": -1.234, "structure_is_from": "the Materials Project"}], "energy_above_that_mixture_meV_per_atom": 5}, "measured": ["Measured at an unlisted temperature: a = 20.518 Å, b = 5.449 Å and c = 5.393 Å (Ling et al., Journal of Solid State Chemistry 152, 517, 2000; COD 1521521). The relaxed volume is 0.9% larger. In the measured cell, the relaxed fractional coordinates put every atom within 0.12 Å of its measured place.", "The measured magnetic order is antiferromagnetic, a spin-density wave, by nuclear magnetic resonance, on a single crystal, at low temperature (Zhao et al., arXiv:2402.03952, 2024).", "The measured Néel temperature is about 150 K, the onset of a spin-density wave, by nuclear magnetic resonance, on a single crystal (Zhao et al., arXiv:2402.03952, 2024).", "The measured pressure of the first change of structure is 12.3 GPa, to the Fmmm structure, at room temperature, by synchrotron x-ray diffraction, on a polycrystal (Li et al., arXiv:2404.11369, 2024).", "A real order can be non-collinear, or repeat over a longer distance than any of the few arrangements that are calculated.", "Measured: volume 12.56 Å³/atom (diffraction)."], "structure": {"cell": {"a": 20.244, "b": 5.532, "c": 5.431}, "sites": [["La", "4c", 0, 0.2513, 0.25], ["La", "8g", 0.1796, 0.239, 0.25], ["Ni", "8g", 0.0973, 0.748, 0.25], ["O", "4c", 0, 0.6855, 0.25], ["O", "8e", 0.0871, 0, 0], ["O", "8e", 0.3915, 0, 0], ["O", "8g", 0.2038, 0.7969, 0.25]], "relaxed_in": "r²SCAN+U (U = 2.4 eV on Ni)", "before_relaxation": {"source": "a measured one from the Crystallography Open Database", "space_group": "Cmcm", "cell": {"a": 20.518, "b": 5.449, "c": 5.393}, "sites": [["La", "4c", 0, 0.2466, 0.25], ["La", "8g", 0.1811, 0.2401, 0.25], ["Ni", "8g", 0.0957, 0.7452, 0.25], ["O", "4c", 0, 0.7062, 0.25], ["O", "8e", 0.0884, 0, 0], ["O", "8e", 0.3956, 0, 0], ["O", "8g", 0.2038, 0.7811, 0.25]]}}, "notes_on_the_results": {"notes": ["DFT reaches this structure both by itself and after a learned potential has taken the relaxation's first steps. No distortion of lower symmetry was looked for, except any that an order of spins or orbitals brings, so the crystal may be unstable against one.", "Through its 11 O, La1 shares faces with 4 La and 6 Ni, edges with 2 La and 2 Ni, and corners with 10 La. Through its 9 O, La2 shares faces with 5 La and 4 Ni, edges with 4 La, and corners with 8 La and 1 Ni. Through its 6 O, Ni shares faces with 7 La, an edge with 1 La, and corners with 1 La and 5 Ni (Ni–O–Ni 160 to 168°).", "The relaxed crystal is itself among the listed phases, one from the Materials Project, and the Materials Project or the COD lists a sample in its space group.", "The magnetic order is undecided, since the lowest states are too close to rank with confidence.", "Occupations of the d shells' natural orbitals, out of 1 for each spin, with U = 2.4 eV on Ni: Ni, majority 1.00, 0.99 × 2, 0.95, 0.89 and minority 0.99 × 3, 0.21, 0.19.", "The electrons with a U may settle in several states, and this is the lowest that a search found in this cell.", "Its Fermi level lies about 1.4 eV below a gap of about 0.6 eV, with 2 holes between them for every 24 atoms.", "The crystal comes out as a metal with its U, which suits insulators: a U favours moments, and an order of charges or orbitals that would open a gap can be missed."]}, "run_times": {"relaxation_and_ground_state": ["r²SCAN+U single point, 9 runs: from 15 s (24 atoms, 24 k-points, spin-polarised, light settings) to 6.5 min (48 atoms, 50 k-points, spin-polarised, light settings) on 4 vCPUs, summing to 10 min.", "r²SCAN+U single point, 25 runs (spin-polarised): from 12 s (24 atoms, 100 k-points, light settings) to 3.1 min (96 atoms, 72 k-points, light settings) on 16 vCPUs, summing to 18 min.", "r²SCAN+U single point (96 atoms, 120 k-points, spin-polarised): 6.4 min on 32 vCPUs (AMD EPYC).", "r²SCAN+U search for the lowest filling of the orbitals, 3 runs (24 atoms, 15 k-points, spin-polarised, light settings): 23 s to 1.7 min each on 4 vCPUs, summing to 3.6 min.", "r²SCAN+U relaxation (24 atoms, 128 k-points, spin-polarised, 7 steps): 6 s on one H100 GPU.", "r²SCAN+U relaxation (24 atoms, 48 k-points, spin-polarised, 6 steps): 1.9 min on 4 vCPUs (Intel Xeon Platinum 8175M).", "r²SCAN+U relaxation, 3 runs (spin-polarised): from 87 s (24 atoms, 128 k-points, 7 steps) to 14 min (96 atoms, 45 k-points, 10 steps) on 16 vCPUs, summing to 22 min.", "r²SCAN+U single point with band energies, 2 runs (24 atoms, 480 k-points, spin-polarised): 74 s (bands at 8 k-points) and 82 s (bands at 147 k-points) on 16 vCPUs (AMD EPYC).", "Together these used 16 vCPU-hours and 6 s of an H100."]}}